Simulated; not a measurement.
{"formula": "Ca3BiMn4O12", "space_group": "Pm", "property": "band gap", "method": {"name": "HSE06, without phonons or spin–orbit coupling", "program": "dft", "known_error": "In our tests HSE06 and r²SCAN disagreed on which magnets are half-metals, as on Co₂MnSi and Co₂FeSi, and we have no test of one spin's gap against measurement."}, "notes": ["HSE06 exaggerates a metal's splitting of the spins, and can make a half-metal of one that really has no such gap, or no moments.", "The calculation keeps the crystal's symmetry, so it could miss a gap that needs orbitals or charges to order, or atoms to pair.", "The remaining notes are on the crystal's structure and ground state.", "r²SCAN+U can choose the wrong magnetic order, or give one to a crystal that really has none."], "caution": "The crystal's structure or ground state is in some doubt; see the notes after the results.", "values": {"band_gap_eV": 0.0, "gap_of_one_spin_eV": 3.32, "sizes_of_the_largest_moments_within_atomic_spheres_μB": {"Mn": 2.9}}, "structure": {"cell": {"a": 5.32, "b": 7.525, "c": 5.385, "beta": 89.88}, "sites": [["Ca", "1a", 0, 0, 0], ["Ca", "1a", 0.4833, 0, 0.5007], ["Ca", "1b", 0.5004, 0.5, 0.5841], ["Bi", "1b", 0.9832, 0.5, 0.0901], ["Mn", "2c", 0.4903, 0.2459, 0.0407], ["Mn", "2c", 0.9933, 0.2458, 0.5441], ["O", "1a", 0.5668, 0, 0.062], ["O", "1a", 0.9152, 0, 0.5587], ["O", "1b", 0.0653, 0.5, 0.5239], ["O", "1b", 0.4196, 0.5, 0.0255], ["O", "2c", 0.201, 0.2123, 0.252], ["O", "2c", 0.2815, 0.2104, 0.7532], ["O", "2c", 0.706, 0.2909, 0.3268], ["O", "2c", 0.78, 0.2866, 0.8288]], "relaxed_in": "r²SCAN+U (U = 1.7 eV on Mn)", "starting_structure": "a calculated one from the Materials Project"}, "ground_state": {"method": "r²SCAN+U", "program": "dft", "energy_above_hull_meV_per_atom": 20, "band_gap_eV": 0.0, "band_gap_with_spin_orbit_eV": 0.0, "magnetic_order": "ferromagnetic"}, "notes_on_the_results": {"notes": ["It is a half-metal in HSE06: the minority spin has a gap of 3.32 eV, with the Fermi level about 1.5 eV above the gap's lower edge.", "In r²SCAN+U it is a half-metal too.", "The remaining notes are on the crystal's structure and ground state.", "The crystal comes out as a metal with its U, which suits insulators: a U favours moments, and an order of charges or orbitals that would open a gap can be missed."]}, "run_times": {"this_property": ["HSE06 single point with band energies, 2 runs (20 atoms, 64 k-points, bands at 3 k-points, spin-polarised): 8.0 to 8.2 min each on 16 vCPUs (AMD EPYC).", "PBEsol+U single point, 6 runs (20 atoms, 12 k-points, spin-polarised): 15 to 18 s each on 4 vCPUs (AMD EPYC), summing to 98 s.", "PBEsol+U search for the lowest filling of the orbitals (20 atoms, 12 k-points, spin-polarised, light settings): 61 s on 4 vCPUs (AMD EPYC).", "Together these used 4.5 vCPU-hours."]}}